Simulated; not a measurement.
{"formula": "CdTcO4Cl", "space_group": "C2/m", "property": "effective masses", "method": {"name": "r²SCAN without spin–orbit coupling or phonons, as the bare bands' conductivity masses, averaged over each edge's carriers at 300 K", "program": "The DFT code and BoltzTraP2 26.3.1"}, "notes": ["A carrier's mass is the harmonic mean over directions.", "The distance to the next band is the least at one k-point, among the states within 0.1 eV of the edge.", "Values are capped at 50 mₑ. A heavier mass is only rough, and the interpolation's noise can make it far too light.", "Coordinates of k are in the reciprocal axes of the conventional cell.", "The remaining notes are on the crystal's structure and ground state.", "The gap in r²SCAN is typically 20 to 30% too narrow, by our tests."], "caution": "Some of these results are doubtful; see the notes after them.", "values": {"electron_mass_mₑ": 4.6, "electron_masses_by_direction_mₑ": {"along b": 2.3, "at 6° from [101]": 6.4, "along [10−1]": 16}, "electron_density_of_states_mass_mₑ": 6.2, "effective_density_of_conduction_states_at_300_K_per_cm3": 3.9e+20, "conduction_bottom_at": "near k = (0.7, 0, −0.15)", "distance_to_the_next_conduction_band_eV": 0.1, "hole_mass_mₑ": 6.5, "hole_masses_by_direction_mₑ": {"along b": 3.1, "along a": 7.4, "normal to the ab plane": "over 50"}, "hole_density_of_states_mass_mₑ": 7.3, "effective_density_of_valence_states_at_300_K_per_cm3": 5e+20, "valence_top_at": "zone-boundary point k = (1, 0, −0.5)", "distance_to_the_next_valence_band_eV": 0.1}, "structure": {"cell": {"a": 9.101, "b": 7.322, "c": 9.795, "beta": 119.74}, "sites": [["Cd", "4i", 0.1589, 0, 0.2004], ["Tc", "4i", 0.353, 0, 0.6558], ["O", "4i", 0.2035, 0, 0.4597], ["O", "4i", 0.4499, 0, 0.3264], ["O", "8j", 0.1725, 0.3101, 0.2567], ["Cl", "4i", 0.1597, 0, 0.9422]], "relaxed_in": "r²SCAN", "starting_structure": "a calculated one from the Alexandria database"}, "ground_state": {"method": "r²SCAN", "program": "dft", "energy_above_hull_meV_per_atom": 10, "magnetic_order": "none"}, "notes_on_the_results": {"notes": ["Holes, whose edge lies at the zone-boundary point k = (1, 0, −0.5): 3.10 mₑ along b, 7.44 along a and 600 normal to the ab plane, with a harmonic mean of 6.54. Their density-of-states mass, with all bands and valleys, is 7.33 mₑ. At the edge's own wavevector, the next band lies 0.17 eV lower. Among the states within 0.1 eV of the edge, that vertical distance falls to about 0.10 eV."], "on_the_method": {"known_error": "We have no test on bands as narrow as its electrons' and holes', whose masses depend strongly on the functional, and whose real carriers often hop as small polarons."}}, "run_times": {"this_property": ["r²SCAN single point with band energies, 4 runs (14 atoms, 45 k-points): from 14 s to 29 s (both of those: bands at 320 k-points) on 16 vCPUs, summing to 84 s.", "r²SCAN single point with band energies (14 atoms, 45 k-points, bands at 1 k-point): 6 s on 4 vCPUs (AMD EPYC).", "BoltzTraP2, band interpolation and Boltzmann transport (14 atoms, 7 bands, 309 irreducible k-points): 4 s on 4 vCPUs (Intel Xeon).", "Together these used 23 vCPU-minutes."]}}